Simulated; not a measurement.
{"step": "Mo(NH)Cl* → MoCl* + NH*", "face": "β-Mo₂N(001)", "about": "Part of a network of reactions for the thermal atomic layer deposition of Mo2N on itself. The slab was cut from the crystal at rev-vdW-DF2's lattice (a = 4.244, c = 7.987 Å), and is 10.3 Å thick, with its lowest 67% of atoms held and Mo and N outermost. In rev-vdW-DF2 it had the lowest surface energy of 12 endings with the film's own formula, of 8 low-index faces that aren't polar, each in its smallest cell. In rev-vdW-DF2's tests of this slab with Cl, CO and an adatom, a finer k-mesh than the energies' moved an energy of adsorption by up to 0.03 eV (1.3%), a wider cell (where the site was the same) by 0.01 eV (0.4%), and more held layers by 0.01 eV (0.6%), where the percentages are of those energies' mean size. In rev-vdW-DF2 3.5% of the bulk crystal's phonon modes are imaginary, down to 125i cm⁻¹, so it may distort, though this slab didn't. By that functional's static energies this ending would take up more N wherever the film is stable, so a lone fragment here binds to a face that would probably be partly covered. Vibrations are taken on a rigid slab, so by the reduced mass the stretch of a bond to one of its N, other than H's, can be a quarter or more too low. The film is taken to be this form of the crystal, though it may grow in another, or be amorphous.", "method": "Plane-wave PAW DFT in our DFT code. rev-vdW-DF2 made the structures and vibrations, from starts that learned potentials proposed, and r²SCAN+rVV10, optB88-vdW and RPBE are single points on those structures. optB88-vdW is close kin to rev-vdW-DF2, so their agreement shows little, and RPBE has no dispersion, so it binds large fragments too weakly. A star marks what is adsorbed. Each fragment is alone in its cell on a clean face, where a film that grows is crowded and rough. Energies are electronic, with no zero-point energy unless they say so. The slab is Mo72N36, with its lowest 72 atoms held, in a cell of 1.08 nm² by 27.5 Å, with a dipole correction. Its k-mesh is 2×2 shifted for structures and 3×3 shifted for energies, which are extrapolated from a Gaussian smearing of 0.2 eV. Each energy had a search for lower electronic states. rev-vdW-DF2's also tested for a magnet, and the other methods have spin only where it found one. Wavenumbers are with the slab held still, so by the reduced mass the stretch of a bond to one of its atoms is too low, by up to about half where that atom is much the lighter. Reactants and products are each at their lowest found, and apart, from runs that aren't among those timed here. Atoms count as bonded within 1.22 times the sum of their covalent radii plus 0.1 Å, and hollows of different stacking aren't told apart.", "search": "The learned potential PET-MAD began 18 scans and 40 guesses with the bonds half made, and refined the lowest, which it also tried at 24 other places. Another learned potential climbed from 32 copies of the lowest tops. DFT tried 3 of the lowest paths, and a lower one may exist. Moves between sites and conformers are taken to be faster than the step. One calculator jumped between all these structures, which is the likely cause of any warning on its trajectory's energy.", "known_errors": ["Against 15 barriers of small molecules on Ru, Rh, Ir and NiAl, derived from measurements (three are those of functionals that match molecular beams, one of them RPBE), the mean absolute error was 0.41 eV (46% of the mean size) in rev-vdW-DF2, 0.50 (55%) in r²SCAN+rVV10, 0.35 (39%) in optB88-vdW and 0.16 (18%) in RPBE. On average rev-vdW-DF2 put the 7 from the gas 0.56 eV (77%) too low, the 5 splittings on the surface 0.29 eV (31%) too low and the 3 recombinations 0.28 eV (22%) too high. In rev-vdW-DF2, 29 differences between them of over 0.2 eV (0.87 on average) were 58% off, and 86% had the right sign. So rev-vdW-DF2 missed our pass mark (0.2 eV and 25%, with differences under 50% off and 85% right in sign). RPBE met it. Trends between faces are barely tested. No measured case had a halogen, a precursor or a large ligand, or was on Mo or a silicide.", "In all 26 whole reactions that were checked against tabulated enthalpies (of metal halides, carbonyls and RuO₄), all four methods put the way from the gaseous precursor to the film too far uphill, by a mean 1.6 to 1.9 eV a molecule (47% to 57% of the mean size). Their spread doesn't show this error, and how it's shared among the steps is unknown.", "A random 162 steps were searched again on PET-MAD alone, about three times as hard and from another seed. In rev-vdW-DF2 its top was over 0.1 eV lower (about 14% of a typical barrier) in 24, and that much higher in 11. Only 10 of the lower ones were converged saddles that lead to the products, and those were at most 0.5 eV lower.", "As a test of the program alone, VASP made r²SCAN+rVV10 single points on the same structures for 1099 steps of smaller fragments without spin. Its barriers differed from our DFT code's by a mean 0.004 eV (0.6% of their mean size), and by at most 0.03."], "outcome": "The top is a saddle that was converged on DFT's forces, with a negative curvature along its mode. DFT relaxations from its two sides gave the structures before and after it. Those could stop at 0.05 eV/Å, so either may be a shelf and no true minimum.", "top_above_the_reactants_eV": {"rev-vdW-DF2": 1.34, "r²SCAN+rVV10": 1.39, "optB88-vdW": 1.28, "RPBE": 1.21, "range": "0.18 eV, 14% of their mean size (0.11 eV without RPBE)"}, "reaction_energy_eV": {"rev-vdW-DF2": 0.52, "r²SCAN+rVV10": 0.67, "optB88-vdW": 0.53, "RPBE": 0.46, "range": "0.21 eV, 39% of their mean size (0.15 eV without RPBE)", "signs": "agree"}, "rates": {"about": "By transition-state theory, at kT/h over the highest in free energy of the top and the two sides, with no tunnelling, diffusion or count of equivalent paths. Where two fragments meet, a constant is per site, and is to be multiplied by both coverages. The adsorbate's atoms vibrate harmonically on a rigid slab, with imaginary modes and those under 50 cm⁻¹ raised to that, which understates the entropy of what is loosely bound.", "°C": [200, 300, 400], "forward": {"rev-vdW-DF2_zero_point_change_to_the_top_eV": -0.03, "rev-vdW-DF2_prefactor_over_the_top_at_300_°C_per_s": "2.6e+13", "log10_rate_constant_per_s": {"rev-vdW-DF2": [-0.6, 1.9, 3.6], "r²SCAN+rVV10": [-1.1, 1.5, 3.3], "optB88-vdW": [0.1, 2.4, 4.1], "RPBE": [0.8, 3.0, 4.6], "range": [1.9, 1.5, 1.3], "range_without_RPBE": [1.2, 0.9, 0.8]}}, "backward": {"rev-vdW-DF2_zero_point_change_to_the_top_eV": -0.02, "rev-vdW-DF2_prefactor_over_the_top_at_300_°C_per_s": "6.9e+12", "log10_rate_constant_per_s": {"rev-vdW-DF2": [4.4, 5.9, 6.9], "r²SCAN+rVV10": [5.4, 6.7, 7.7], "optB88-vdW": [5.1, 6.4, 7.4], "RPBE": [5.0, 6.4, 7.4], "range": [1.0, 0.8, 0.8], "range_without_RPBE": [1.0, 0.8, 0.8]}}}, "in_rev-vdW-DF2": {"apart": {"Mo(NH)Cl*": "Mo to 4 Mo; Cl to 1 Mo; N to 1 Mo", "MoCl*": "Mo to 5 Mo", "NH*": "N to 4 Mo"}, "along_the_path": {"before": {"eV_against_the_top_on_the_structures_mesh": -0.92, "parting_Mo1–N3_Å": 2.03, "bonded": "Mo to 4 Mo and 1 N; N to 2 Mo"}, "top": {"eV_against_the_top_on_the_structures_mesh": 0.0, "parting_Mo1–N3_Å": 2.78, "bonded": "Mo to 4 Mo and 1 N; N to 2 Mo"}, "after": {"eV_against_the_top_on_the_structures_mesh": -0.45, "parting_Mo1–N3_Å": 3.69, "bonded": "Mo to 4 Mo and 1 N; N to 4 Mo"}}, "at_the_top": {"bonds_to_the_slab_Å": {"Mo1–N(s)": [2.03], "Mo1–Mo(s)": [2.49, 2.7, 2.94, 3.1], "N3–Mo(s)": [2.06, 2.13]}, "own_bonds_Å": {"Mo1–Cl2": 2.28, "N3–H4": 1.03}, "bader_charge_e": -0.78, "bader_charges_e": {"Mo1": 0.68, "Cl2": -0.57, "N3": -1.26, "H4": 0.37}, "work_function_eV": {"clean": 4.15, "with_it": 4.65}, "d_band_centre_of_the_bonded_atoms_when_clean_eV": -0.3, "largest_move_of_a_slab_atom_Å": 0.45, "wavenumbers_cm-1": "299i 32 37 103 112 215 337 393 484 547 712 3372", "structure_Å": "Mo1 0.00 0.00 1.53; Cl2 0.61 -0.19 3.71; N3 -2.72 0.29 1.05; H4 -2.99 0.33 2.04; Mo(s) -1.92 1.61 -0.31; Mo(s) 1.12 -1.34 -0.25; N(s) -0.41 0.18 -0.45; Mo(s) 1.21 1.68 -0.20; Mo(s) -2.01 -1.29 -0.19"}}, "run_times": ["a search for a fragment's poses with the learned potential PET-MAD (112 atoms): 535 s on 16 vCPUs (Intel Xeon).", "a search for a step's saddles with the learned potential PET-MAD (112 atoms): 1,166 s on 16 vCPUs (AMD EPYC).", "rev-vdW-DF2 search for a saddle and its ends in our DFT code, with the learned potential PET-MAD choosing the steps, 2 runs (112 atoms): 578 to 1,480 s each on 16 vCPUs (AMD EPYC, Intel Xeon).", "rev-vdW-DF2 relaxation of a slab in our DFT code (108 atoms): 56 s on 16 vCPUs (AMD EPYC).", "rev-vdW-DF2 single point on a slab in our DFT code, with a search for lower electronic states, 3 runs (108 to 112 atoms): 31 to 1,487 s each on 16 vCPUs (AMD EPYC, Intel Xeon).", "r²SCAN+rVV10 single point on a slab in our DFT code, with a search for lower electronic states, 2 runs (108 to 112 atoms): 227 to 281 s each on 16 vCPUs (AMD EPYC, Intel Xeon).", "optB88-vdW single point on a slab in our DFT code, with a search for lower electronic states, 2 runs (108 to 112 atoms): 95 to 150 s each on 16 vCPUs (Intel Xeon).", "RPBE single point on a slab in our DFT code, with a search for lower electronic states, 2 runs (108 to 112 atoms): 95 to 122 s each on 16 vCPUs (AMD EPYC, Intel Xeon).", "searches for saddles and their ends with a learned potential, and not DFT (112 atoms): 20 s on one shared H100.", "rev-vdW-DF2 force constants of an adsorbate by finite differences in our DFT code (112 atoms): 423 s on 16 vCPUs (AMD EPYC)."]}